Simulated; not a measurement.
{"formula": "C10H20N4O6", "space_group": "P2_1/c", "property": "relaxed structure and formation energy", "method": {"name": "r²SCAN+rVV10", "program": "dft", "known_error": "On molecular and organic crystals with hydrogen in our tests, none with a Hubbard U, it put 14 formation energies 0.1 eV per atom below their measured enthalpies, and made volumes 5% too small, on average. Its competing phases and elements may have used any of our builds. Put on one zero, their energies agreed within 0.13 meV per atom in nine of ten, but about one magnetic run in fifty ended in another state."}, "notes": ["The hull is built from a list of measured and predicted phases of these elements, in the same method. Most of those were relaxed by a learned potential and then loosely by DFT, which in a few left the potential's cell as it was.", "The formation energy leaves out zero-point energy, which matters with so much hydrogen, and in our tests those of compounds rich in N–H bonds lay 0.06 to 0.19 eV per atom below their measured enthalpies.", "The cohesive energy is relative to free atoms, and not to free molecules.", "An organic compound can lie far above the hull and still keep, since its bonds change only over high barriers.", "The groups are judged by their atoms' distances, and leave out bonds to metals.", "A label such as C1 counts that element's sites, in the structure's order.", "The formation energy is relative to graphite, H₂ molecules, O₂ molecules and N₂ molecules.", "Our list of phases has no other structure of this formula, so none was compared.", "In a crystal of molecules, the gap in r²SCAN+rVV10 was typically 35 to 45% narrower than by G₀W₀ in our tests."], "caution": "Some of these results are doubtful; see the notes after them.", "values": {"formation_energy_eV_per_atom": -0.464, "energy_above_hull_meV_per_atom": 135, "cohesive_energy_eV_per_atom": 4.47, "band_gap_eV": 2.4, "gap_is_direct": false, "least_direct_gap_eV": 2.64, "density_g_per_cm3": 1.5, "volume_Å3_per_atom": 8.1, "magnetic_order": "none", "covalent_groups_of_non_metals_per_formula_unit": {"C4H4O4": 1, "C3H8N2O": 2}, "dimensions_of_bonding": 0, "is_polar": false, "nearest_neighbours_Å": {"H–N": 1.01, "H–O": 1.05, "C–H": 1.08, "C–O": 1.23, "C–N": 1.34}, "neighbours": {"C1": "1 H at 1.08 Å and 2 C at 1.33 and 1.48 Å (C–C–C 122°)", "C2": "1 O at 1.27 Å and 2 N at 1.34 and 1.35 Å", "C3 and C5": "3 H at 1.09 Å and 1 N at 1.45 Å", "C4": "2 O at 1.23 and 1.31 Å (125° apart) and 1 C at 1.48 Å", "H1, H3, H4, H5, H7, H9 and H10": "1 C at 1.08 to 1.09 Å", "H2": "1 N at 1.02 Å, facing 1 O at 1.93 Å (N–H···O 170°)", "H6": "1 N at 1.01 Å, facing 1 O at 2.16 Å (N–H···O 134°)", "H8": "1 O at 1.05 Å, facing 1 O at 1.45 Å (O–H···O 168°)", "O1": "1 H at 1.05 Å and 1 C at 1.31 Å", "O2 and O3": "1 C at 1.23 to 1.27 Å", "N1": "2 H at 1.01 and 1.02 Å (117° apart) and 1 C at 1.34 Å", "N2": "3 C (1 at 1.35 and 2 at 1.45 Å)"}, "lowest_mixture_of_other_formulas": [{"formula": "(NH4)2CO3·H2O", "space_group": "Pnma", "share_of_atoms": 0.425, "formation_energy_eV_per_atom": -0.855, "structure_is_from": "OQMD"}, {"formula": "NH3·H2O", "space_group": "Pbca", "share_of_atoms": 0.35, "formation_energy_eV_per_atom": -0.675}, {"formula": "C", "share_of_atoms": 0.225}], "energy_above_that_mixture_meV_per_atom": 135}, "measured": ["The calculation began from the structure of COD 7214497 (Jones et al., CrystEngComm, 2014, doi:10.1039/C4CE00587B).", "Measured: volume 8.90 Å³/atom (296 K, diffraction)."], "structure": {"cell": {"a": 5.861, "b": 19.598, "c": 7.344, "beta": 129.79}, "sites": [["C", "4e", 0.0325, 0.0211, 0.0848], ["C", "4e", -0.0747, 0.643, 0.7277], ["C", "4e", 0.2696, 0.2295, 1.0767], ["C", "4e", 0.3334, 0.05, 0.2609], ["C", "4e", 0.6133, 0.165, 1.0551], ["H", "4e", -0.0521, 0.7241, 0.4721], ["H", "4e", 0.0643, 0.5661, 0.9591], ["H", "4e", 0.135, 0.536, 0.4027], ["H", "4e", 0.29, 0.2194, 0.5281], ["H", "4e", 0.4404, 0.2232, 0.2679], ["H", "4e", 0.3176, 0.069, 0.7565], ["H", "4e", 0.2642, 0.7128, 0.3684], ["H", "4e", 0.553, 0.1212, 0.5061], ["H", "4e", 0.2771, 0.6262, 0.3057], ["H", "4e", 0.6208, 0.1502, 0.9158], ["O", "4e", 0.3404, 0.1001, 0.3815], ["O", "4e", 0.1857, 0.6606, 0.816], ["O", "4e", 0.4489, 0.5282, 0.2117], ["N", "4e", 0.1194, 0.0913, 0.6783], ["N", "4e", 0.3104, 0.1771, 0.9601]], "relaxed_in": "r²SCAN+rVV10", "before_relaxation": {"source": "a measured one from the Crystallography Open Database", "space_group": "P2_1/c", "cell": {"a": 5.802, "b": 18.158, "c": 8.064, "beta": 123.91}, "sites": [["C", "4e", 0.0142, 0.0219, 0.0707], ["C", "4e", 0.0421, 0.639, 0.791], ["C", "4e", 0.0976, 0.2298, 0.97], ["C", "4e", 0.2925, 0.0459, 0.2417], ["C", "4e", 0.4567, 0.162, 0.955], ["H", "4e", 0.111, 0.7356, 0.607], ["H", "4e", 0.119, 0.565, 0.979], ["H", "4e", 0.143, 0.5391, 0.434], ["H", "4e", 0.166, 0.2231, 0.467], ["H", "4e", 0.172, 0.2163, 0.105], ["H", "4e", 0.199, 0.0732, 0.677], ["H", "4e", 0.435, 0.7071, 0.469], ["H", "4e", 0.462, 0.1153, 0.465], ["H", "4e", 0.469, 0.619, 0.448], ["H", "4e", 0.494, 0.1541, 0.855], ["O", "4e", 0.2758, 0.0971, 0.349], ["O", "4e", 0.2937, 0.6546, 0.863], ["O", "4e", 0.4887, 0.5211, 0.2252], ["N", "4e", 0.0242, 0.0862, 0.6253], ["N", "4e", 0.163, 0.1753, 0.8699]]}}, "notes_on_the_results": {"notes": ["DFT reaches this structure both by itself and after a learned potential has taken the relaxation's first steps. No distortion of lower symmetry was looked for, except any that an order of spins or orbitals brings, so the crystal may be unstable against one.", "The crystal's relaxation moved far from the starting structure.", "Its volume ends 8% smaller and its cell's c ends 9% shorter than in the measured structure from which it began. The calculation leaves out thermal and zero-point expansion.", "The strongest bonds, judged by their lengths, form separate C₃H₈ON₂ and C₄H₄O₄ groups, and the shortest contact between those is H–O at 1.45 Å. Between atoms other than H it is O–O at 2.48 Å.", "No moments survive from a start with parallel spins.", "The band gap is indirect, from Γ to the zone-boundary point k = (0, 0, 0.5). The least direct gap lies at Γ. Here k is in the reciprocal axes of the conventional cell."]}, "run_times": {"relaxation_and_ground_state": ["The learned potential PET-MAD, first guess at the structure, which DFT may not use (80 atoms): 44 s on 4 vCPUs (AMD EPYC).", "r²SCAN+rVV10 single point, 2 runs (80 atoms, 16 k-points, spin-polarised): 25 s each on 16 vCPUs (Intel Xeon).", "r²SCAN+rVV10 relaxation, 6 runs (80 atoms): from 13 s (12 k-points, 2 steps) to 95 s (16 k-points, 21 steps) on 16 vCPUs (Intel Xeon), summing to 4.2 min.", "r²SCAN+rVV10 single point with band energies, 3 runs (80 atoms, 16 k-points): from 22 s (bands at 27 k-points) to 31 s (bands at 51 k-points) on 16 vCPUs, summing to 75 s.", "Together these used 1.7 vCPU-hours."]}}